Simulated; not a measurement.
{"formula": "La5PtAg2", "space_group": "Pbam", "property": "Bader charges", "method": {"name": "r²SCAN, with Bader's analysis of the density", "program": "our DFT code", "known_error": "In our tests on over 100 crystals, our DFT code's and VASP's mean charges of an element differed by 0.01 e in the median, and by about 0.3 e at most, in perchlorates, where our DFT code's match a calculation with all the electrons."}, "notes": ["Sites are numbered by element in the order of the structure's list, and are given only where an element's atoms differ by 0.05 e or more.", "A Bader charge is not an oxidation state: in a salt it's usually smaller, and in an alloy it also counts how the atoms share the space.", "Our own script averages the atoms' charges, and gives any maximum of the density on a bond between two like atoms of a non-metal or metalloid to those atoms.", "Electrons between the atoms, as in an electride, count as an atom's unless the density has a maximum there.", "The values leave out spin–orbit coupling."], "structure": {"cell": {"a": 7.375, "b": 12.555, "c": 5.188}, "sites": [["La", "2a", 0, 0, 0], ["La", "4g", 0.1595, 0.2965, 0], ["La", "4h", 0.1759, 0.5895, 0.5], ["Pt", "2c", 0, 0.5, 0], ["Ag", "4h", 0.0855, 0.845, 0.5]], "relaxed_in": "r²SCAN", "starting_structure": "a calculated one from the Alexandria database"}, "values": {"mean_charges_e": {"La": 1.1, "Pt": -2.33, "Ag": -1.59}, "charges_of_unlike_sites_e": {"La1": 0.99, "La2": 1.08, "La3": 1.18}, "mean_basin_volumes_Å3": {"La": 27.0, "Pt": 36.4, "Ag": 34.5}}, "ground_state": {"method": "r²SCAN", "program": "our DFT code", "energy_above_hull_meV_per_atom": 48, "magnetic_order": "none"}, "run_times": {"this_property": ["Our DFT code, r²SCAN single point with Bader charges (16 atoms, 180 k-points): 37 s on 16 vCPUs (Intel Xeon)."]}}